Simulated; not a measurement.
{"formula": "Ca3Au9In2", "space_group": "Immm", "property": "electric field gradients and quadrupole couplings", "method": {"name": "r²SCAN", "program": "dft", "known_error": "These runs use's own PAW data, which differ from the ground state's."}, "notes": ["The gradients are for atoms at rest. Vzz is the tensor's principal value of largest size. A coupling is the size of eQVzz/h, for the isotope's tabulated quadrupole moment Q (Stone, IAEA, INDC(NDS)-0833, 2021). A site's number counts its element's sites in the structure's order.", "Spin–orbit coupling is left out, which can move the gradients at and beside Au and In. In our tests it moved some heavy elements' by next to nothing, and Bi's in Bi₂Se₃ by over half."], "caution": "Some of these results are doubtful; see the notes after them.", "structure": {"cell": {"a": 4.233, "b": 10.613, "c": 13.453}, "sites": [["Ca", "2a", 0, 0, 0], ["Ca", "4i", 0, 0, 0.2904], ["Au", "2d", 0.5, 0, 0.5], ["Au", "8l", 0, 0.2995, 0.1463], ["Au", "8l", 0, 0.3735, 0.3502], ["In", "4h", 0, 0.1885, 0.5]], "relaxed_in": "r²SCAN", "starting_structure": "a calculated one from the Alexandria database"}, "values": {"sites": {"Ca1": {"Vzz_1e21_V_per_m2": 2.12, "asymmetry": 0.09, "isotope": "43Ca", "quadrupole_coupling_size_MHz": 2.09, "highest_NQR_line_MHz": 0.447}, "Ca2": {"Vzz_1e21_V_per_m2": -1.84, "asymmetry": 0.28, "isotope": "43Ca", "quadrupole_coupling_size_MHz": 1.81, "highest_NQR_line_MHz": 0.385}, "Au1": {"Vzz_1e21_V_per_m2": 8.11, "asymmetry": 0.09, "Vzz_axis": "along a", "isotope": "197Au", "quadrupole_coupling_size_MHz": 107, "highest_NQR_line_MHz": 53.7}, "Au2": {"Vzz_1e21_V_per_m2": 8.47, "asymmetry": 0.13, "Vzz_axis": "at 63° to its shortest bond (to Au)", "isotope": "197Au", "quadrupole_coupling_size_MHz": 112, "highest_NQR_line_MHz": 56.2}, "Au3": {"Vzz_1e21_V_per_m2": -24.1, "asymmetry": 0.22, "Vzz_axis": "towards a neighbouring Au", "isotope": "197Au", "quadrupole_coupling_size_MHz": 319, "highest_NQR_line_MHz": 161}, "In": {"Vzz_1e21_V_per_m2": 4.19, "asymmetry": 0.94, "isotope": "115In", "quadrupole_coupling_size_MHz": 78.2, "highest_NQR_line_MHz": 12.1}}}, "ground_state": {"method": "r²SCAN", "program": "dft", "energy_above_hull_meV_per_atom": 39, "magnetic_order": "none"}, "notes_on_the_results": {"notes": ["At Au1, a coarser mesh of k-points changes the gradient by 17%.", "By Löwdin's projections in the DFT code, Au1's d orbitals hold 9.69 electrons, and dxy + dx²−y² − (dxz + dyz)/2 − dz² is +0.02, with z along the axis of Vzz; Au2's d orbitals hold 9.73 electrons, and dxy + dx²−y² − (dxz + dyz)/2 − dz² is −0.02, with z along the axis of Vzz; Au3's d orbitals hold 9.71 electrons, and dxy + dx²−y² − (dxz + dyz)/2 − dz² is +0.02, with z along the axis of Vzz. These counts move charge from anions to cations, so they compare only between sites with like neighbours, and to about 0.03 electron. A positive imbalance makes Vzz more positive, but uneven p orbitals, which aren't counted, often outweigh it.", "The gradient at Au1, Au2 and Au3 is less sure than the known error says. Those of linear gold(I) were 11 to 38% too small, and those of square-planar gold(III) up to 1.9 mm/s off, most of all where the measured one is near zero.", "At Ca1, Ca2 and In, a coarser mesh of k-points may change the gradient by up to a quarter, or by 0.04 × 10²¹ V/m² where it is small.", "Where the asymmetry is near 1, Vzz's sign and axis say little."]}, "run_times": {"this_property": ["r²SCAN single point with electric field gradients (14 atoms, 648 k-points): 89 s on 4 vCPUs (Intel Xeon).", "r²SCAN single point with electric field gradients on a coarser k-mesh as a check (14 atoms, 288 k-points): 32 s on 4 vCPUs (Intel Xeon).", "r²SCAN single point (14 atoms, 288 k-points): 15 s on 16 vCPUs (AMD EPYC).", "Together these used 12 vCPU-minutes."]}}